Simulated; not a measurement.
{"material": "amorphous Al₀.₉Ca₀.₁O₁.₄₅ on GaN", "family": "amorphous insulators on GaN and silicon carbide", "design": {"channel": "GaN", "host": "Al", "guest": "Ca", "share": 0.1, "nitrogen": 0}, "what": "one periodic stack of amorphous Al₀.₉Ca₀.₁O₁.₄₅ and GaN(0001), with two interfaces", "formula": "Al46Ca5Ga120H18N120O83", "method": "Quenched from the melt with the learned potential PET-MAD, and partly relaxed in r²SCAN with the channel's inner planes held. The barriers use this stack's line-up, HSE06 edges for the channel, and dielectric-dependent PBE0 edges for the vibrating glass. The channel is two mirrored halves, whose backs are capped with hydrogen and face each other across a gap.", "check_against_measurements": {"summary": "Barriers for holes were compared with 18 photoemission values from three groups, mostly of simple oxides on GaN. A change of insulator within one group's values was 0.63 eV off, against 1.03 eV for predicting no change, but among the metal oxides alone it was hardly better than predicting no change. Barriers for electrons failed the same check (1.6 eV off, no better than no change), and oxynitrides, the interface's own dipole and the other properties are unchecked.", "properties": {"barrier for holes": {"bar": "missed, with an error in a change of 0.63 eV, where 0.5 was allowed and predicting no change gives 1.03", "least_change_taken_as_resolved": "0.65 eV"}}, "failed": {"barrier for electrons": "an error in a change of 1.63 eV, against a bar of 0.50 and 1.60 for predicting no change"}}, "known_limit": "Against 12 measured cases on GaN and SiC, ten of this method's conduction edges were within about 0.8 eV, as often high as low. MgO's was about 3 eV too low, and that of an oxide of Al and Ti 1.5 eV too high. So a change in the barrier for electrons between insulators was no better than predicting none.", "caveats": ["By our own rule, a cell is partly crystallised if its cations' strongest Bragg peak is over half a perfect crystal's. Glassy ones have 0.15 to 0.4 of it, and some lie between.", "The hybrid's gaps of these glasses can miss those of real films by about 2 eV either way. Silica's is 9.9 eV against a measured 8.9 (Afanas'ev and Stesmans, 2000), and MgO's barriers on GaN are 2.3 eV for holes and 0.1 for electrons, against a measured 1.2 and 2.8 (Supardan and colleagues, 2019)."], "against_photoemission": "This very pair wasn't compared. In the check's Al₂O₃ on GaN, the insulator's conduction edge over the channel's valence edge is 0.13 eV above the median of 3 series of measurements (whose values span 0.8 eV), and the barrier for holes is within 0.1 eV of the median of 2 series of measurements (whose values span 0.8 eV). This design may miss by another amount.", "quench_ps": 14.1, "partly_crystallised": false, "strongest_bragg_peak_of_the_cations": 0.232, "barriers_ev": {"electrons": 2.222, "holes": 1.702}, "r2scan_gap_at_one_k_point_ev": 2.363, "largest_force_left_ev_angstrom": 0.094, "structure_from_learned_potential": {"lattice_angstrom": [[9.567, 5.524, 0.0], [-9.567, 5.524, 0.0], [0.0, 0.0, 45.943]], "sites_fractional": [["Ga", 0.0031, 0.5002, 0.6087], ["Ga", 0.1644, 0.8282, 0.6078], ["Ga", 0.997, 0.0018, 0.61], ["Ga", 0.171, 0.3303, 0.6109], ["Ga", 0.3405, 0.6602, 0.6137], ["Ga", 0.3258, 0.1599, 0.6128], ["Ga", 0.5036, 0.4958, 0.61], ["Ga", 0.6668, 0.8408, 0.6128], ["Ga", 0.4977, 0.998, 0.6119], ["Ga", 0.6704, 0.3295, 0.6097], ["Ga", 0.832, 0.6653, 0.6099], ["Ga", 0.8394, 0.17, 0.6064], ["N", 0.1741, 0.6647, 0.5971], ["N", 0.332, 0.9981, 0.597], ["N", 0.1664, 0.1638, 0.5961], ["N", 0.3375, 0.4955, 0.5964], ["N", 0.4981, 0.8324, 0.598], ["N", 0.4986, 0.3249, 0.5979], ["N", 0.6667, 0.6703, 0.5983], ["N", 0.8308, 0.9981, 0.5952], ["N", 0.6647, 0.162, 0.5965], ["N", 0.8338, 0.4997, 0.5955], ["N", 0.9974, 0.8327, 0.5969], ["N", 0.0097, 0.3382, 0.5953], ["Ga", 0.1687, 0.6659, 0.5543], ["Ga", 0.3339, 0.0008, 0.5544], ["Ga", 0.1672, 0.1666, 0.5541], ["Ga", 0.3334, 0.4996, 0.5544], ["Ga", 0.4995, 0.8329, 0.5552], ["Ga", 0.499, 0.3316, 0.5547], ["Ga", 0.6664, 0.6677, 0.5548], ["Ga", 0.8325, 0.9986, 0.5535], ["Ga", 0.6653, 0.1656, 0.5539], ["Ga", 0.8333, 0.5, 0.5535], ["Ga", 0.9994, 0.8338, 0.554], ["Ga", 0.0026, 0.3347, 0.5533], ["N", 0.0, 0.5, 0.5402], ["N", 0.1667, 0.8333, 0.5402], ["N", 0.0, 0.0, 0.5402], ["N", 0.1667, 0.3333, 0.5402], ["N", 0.3333, 0.6667, 0.5402], ["N", 0.3333, 0.1667, 0.5402], ["N", 0.5, 0.5, 0.5402], ["N", 0.6667, 0.8333, 0.5402], ["N", 0.5, 0.0, 0.5402], ["N", 0.6667, 0.3333, 0.5402], ["N", 0.8333, 0.6667, 0.5402], ["N", 0.8333, 0.1667, 0.5402], ["Ga", 0.0, 0.5, 0.4976], ["Ga", 0.1667, 0.8333, 0.4976], ["Ga", 0.0, 0.0, 0.4976], ["Ga", 0.1667, 0.3333, 0.4976], ["Ga", 0.3333, 0.6667, 0.4976], ["Ga", 0.3333, 0.1667, 0.4976], ["Ga", 0.5, 0.5, 0.4976], ["Ga", 0.6667, 0.8333, 0.4976], ["Ga", 0.5, 0.0, 0.4976], ["Ga", 0.6667, 0.3333, 0.4976], ["Ga", 0.8333, 0.6667, 0.4976], ["Ga", 0.8333, 0.1667, 0.4976], ["N", 0.1667, 0.6667, 0.4837], ["N", 0.3333, 1.0, 0.4837], ["N", 0.1667, 0.1667, 0.4837], ["N", 0.3333, 0.5, 0.4837], ["N", 0.5, 0.8333, 0.4837], ["N", 0.5, 0.3333, 0.4837], ["N", 0.6667, 0.6667, 0.4837], ["N", 0.8333, 1.0, 0.4837], ["N", 0.6667, 0.1667, 0.4837], ["N", 0.8333, 0.5, 0.4837], ["N", 0.0, 0.8333, 0.4837], ["N", 1.0, 0.3333, 0.4837], ["Ga", 0.1667, 0.6667, 0.4411], ["Ga", 0.3333, 1.0, 0.4411], ["Ga", 0.1667, 0.1667, 0.4411], ["Ga", 0.3333, 0.5, 0.4411], ["Ga", 0.5, 0.8333, 0.4411], ["Ga", 0.5, 0.3333, 0.4411], ["Ga", 0.6667, 0.6667, 0.4411], ["Ga", 0.8333, 1.0, 0.4411], ["Ga", 0.6667, 0.1667, 0.4411], ["Ga", 0.8333, 0.5, 0.4411], ["Ga", 0.0, 0.8333, 0.4411], ["Ga", 1.0, 0.3333, 0.4411], ["N", 0.0, 0.5, 0.4272], ["N", 0.1667, 0.8333, 0.4272], ["N", 0.0, 0.0, 0.4272], ["N", 0.1667, 0.3333, 0.4272], ["N", 0.3333, 0.6667, 0.4272], ["N", 0.3333, 0.1667, 0.4272], ["N", 0.5, 0.5, 0.4272], ["N", 0.6667, 0.8333, 0.4272], ["N", 0.5, 0.0, 0.4272], ["N", 0.6667, 0.3333, 0.4272], ["N", 0.8333, 0.6667, 0.4272], ["N", 0.8333, 0.1667, 0.4272], ["Ga", 0.0, 0.5, 0.3846], ["Ga", 0.1667, 0.8333, 0.3846], ["Ga", 0.0, 0.0, 0.3846], ["Ga", 0.1667, 0.3333, 0.3846], ["Ga", 0.3333, 0.6667, 0.3846], ["Ga", 0.3333, 0.1667, 0.3846], ["Ga", 0.5, 0.5, 0.3846], ["Ga", 0.6667, 0.8333, 0.3846], ["Ga", 0.5, 0.0, 0.3846], ["Ga", 0.6667, 0.3333, 0.3846], ["Ga", 0.8333, 0.6667, 0.3846], ["Ga", 0.8333, 0.1667, 0.3846], ["N", 0.1667, 0.6667, 0.3706], ["N", 0.3333, 1.0, 0.3706], ["N", 0.1667, 0.1667, 0.3706], ["N", 0.3333, 0.5, 0.3706], ["N", 0.5, 0.8333, 0.3706], ["N", 0.5, 0.3333, 0.3706], ["N", 0.6667, 0.6667, 0.3706], ["N", 0.8333, 1.0, 0.3706], ["N", 0.6667, 0.1667, 0.3706], ["N", 0.8333, 0.5, 0.3706], ["N", 0.0, 0.8333, 0.3706], ["N", 1.0, 0.3333, 0.3706], ["H", 0.3333, 1.0, 0.3484], ["H", 0.1667, 0.1667, 0.3484], ["H", 0.3333, 0.5, 0.3484], ["H", 0.5, 0.8333, 0.3484], ["H", 0.6667, 0.6667, 0.3484], ["H", 0.6667, 0.1667, 0.3484], ["H", 0.8333, 0.5, 0.3484], ["H", 0.0, 0.8333, 0.3484], ["H", 1.0, 0.3333, 0.3484], ["Ga", 0.0083, 0.5018, 0.0004], ["Ga", 0.1774, 0.841, 0.9994], ["Ga", 0.0024, 0.0007, 0.0034], ["Ga", 0.1718, 0.3323, 0.0011], ["Ga", 0.3355, 0.6636, 0.9984], ["Ga", 0.3375, 0.1686, 0.0016], ["Ga", 0.5014, 0.5009, 0.0016], ["Ga", 0.6703, 0.8348, 0.9991], ["Ga", 0.5046, 0.9991, 0.9977], ["Ga", 0.6686, 0.339, 0.0011], ["Ga", 0.8397, 0.669, 0.9995], ["Ga", 0.8374, 0.1688, 0.0002], ["N", 0.1725, 0.6717, 0.0128], ["N", 0.3413, 0.0024, 0.0142], ["N", 0.1708, 0.1647, 0.0156], ["N", 0.3348, 0.501, 0.0149], ["N", 0.5006, 0.8318, 0.0129], ["N", 0.5031, 0.3352, 0.0154], ["N", 0.6733, 0.668, 0.0132], ["N", 0.8348, 0.0009, 0.0148], ["N", 0.6691, 0.1693, 0.0124], ["N", 0.8405, 0.5031, 0.0135], ["N", 0.0055, 0.8333, 0.0137], ["N", 0.004, 0.3357, 0.0145], ["Ga", 0.1681, 0.6676, 0.0559], ["Ga", 0.3347, 0.0001, 0.0564], ["Ga", 0.1678, 0.167, 0.0574], ["Ga", 0.3332, 0.5004, 0.0568], ["Ga", 0.4997, 0.833, 0.0556], ["Ga", 0.5003, 0.3336, 0.0572], ["Ga", 0.6679, 0.6672, 0.0562], ["Ga", 0.8328, 1.0, 0.0568], ["Ga", 0.6664, 0.1664, 0.0558], ["Ga", 0.8345, 0.5006, 0.0564], ["Ga", 0.001, 0.8329, 0.0566], ["Ga", 0.0004, 0.3336, 0.0566], ["N", 0.0, 0.5, 0.0705], ["N", 0.1667, 0.8333, 0.0705], ["N", 0.0, 0.0, 0.0705], ["N", 0.1667, 0.3333, 0.0705], ["N", 0.3333, 0.6667, 0.0705], ["N", 0.3333, 0.1667, 0.0705], ["N", 0.5, 0.5, 0.0705], ["N", 0.6667, 0.8333, 0.0705], ["N", 0.5, 0.0, 0.0705], ["N", 0.6667, 0.3333, 0.0705], ["N", 0.8333, 0.6667, 0.0705], ["N", 0.8333, 0.1667, 0.0705], ["Ga", 0.0, 0.5, 0.1131], ["Ga", 0.1667, 0.8333, 0.1131], ["Ga", 0.0, 0.0, 0.1131], ["Ga", 0.1667, 0.3333, 0.1131], ["Ga", 0.3333, 0.6667, 0.1131], ["Ga", 0.3333, 0.1667, 0.1131], ["Ga", 0.5, 0.5, 0.1131], ["Ga", 0.6667, 0.8333, 0.1131], ["Ga", 0.5, 0.0, 0.1131], ["Ga", 0.6667, 0.3333, 0.1131], ["Ga", 0.8333, 0.6667, 0.1131], ["Ga", 0.8333, 0.1667, 0.1131], ["N", 0.1667, 0.6667, 0.127], ["N", 0.3333, 1.0, 0.127], ["N", 0.1667, 0.1667, 0.127], ["N", 0.3333, 0.5, 0.127], ["N", 0.5, 0.8333, 0.127], ["N", 0.5, 0.3333, 0.127], ["N", 0.6667, 0.6667, 0.127], ["N", 0.8333, 1.0, 0.127], ["N", 0.6667, 0.1667, 0.127], ["N", 0.8333, 0.5, 0.127], ["N", 0.0, 0.8333, 0.127], ["N", 1.0, 0.3333, 0.127], ["Ga", 0.1667, 0.6667, 0.1696], ["Ga", 0.3333, 1.0, 0.1696], ["Ga", 0.1667, 0.1667, 0.1696], ["Ga", 0.3333, 0.5, 0.1696], ["Ga", 0.5, 0.8333, 0.1696], ["Ga", 0.5, 0.3333, 0.1696], ["Ga", 0.6667, 0.6667, 0.1696], ["Ga", 0.8333, 1.0, 0.1696], ["Ga", 0.6667, 0.1667, 0.1696], ["Ga", 0.8333, 0.5, 0.1696], ["Ga", 0.0, 0.8333, 0.1696], ["Ga", 1.0, 0.3333, 0.1696], ["N", 0.0, 0.5, 0.1835], ["N", 0.1667, 0.8333, 0.1835], ["N", 0.0, 0.0, 0.1835], ["N", 0.1667, 0.3333, 0.1835], ["N", 0.3333, 0.6667, 0.1835], ["N", 0.3333, 0.1667, 0.1835], ["N", 0.5, 0.5, 0.1835], ["N", 0.6667, 0.8333, 0.1835], ["N", 0.5, 0.0, 0.1835], ["N", 0.6667, 0.3333, 0.1835], ["N", 0.8333, 0.6667, 0.1835], ["N", 0.8333, 0.1667, 0.1835], ["Ga", 0.0, 0.5, 0.2261], ["Ga", 0.1667, 0.8333, 0.2261], ["Ga", 0.0, 0.0, 0.2261], ["Ga", 0.1667, 0.3333, 0.2261], ["Ga", 0.3333, 0.6667, 0.2261], ["Ga", 0.3333, 0.1667, 0.2261], ["Ga", 0.5, 0.5, 0.2261], ["Ga", 0.6667, 0.8333, 0.2261], ["Ga", 0.5, 0.0, 0.2261], ["Ga", 0.6667, 0.3333, 0.2261], ["Ga", 0.8333, 0.6667, 0.2261], ["Ga", 0.8333, 0.1667, 0.2261], ["N", 0.1667, 0.6667, 0.2401], ["N", 0.3333, 1.0, 0.2401], ["N", 0.1667, 0.1667, 0.2401], ["N", 0.3333, 0.5, 0.2401], ["N", 0.5, 0.8333, 0.2401], ["N", 0.5, 0.3333, 0.2401], ["N", 0.6667, 0.6667, 0.2401], ["N", 0.8333, 1.0, 0.2401], ["N", 0.6667, 0.1667, 0.2401], ["N", 0.8333, 0.5, 0.2401], ["N", 0.0, 0.8333, 0.2401], ["N", 1.0, 0.3333, 0.2401], ["H", 0.3333, 1.0, 0.2623], ["H", 0.1667, 0.1667, 0.2623], ["H", 0.3333, 0.5, 0.2623], ["H", 0.5, 0.8333, 0.2623], ["H", 0.6667, 0.6667, 0.2623], ["H", 0.6667, 0.1667, 0.2623], ["H", 0.8333, 0.5, 0.2623], ["H", 0.0, 0.8333, 0.2623], ["H", 1.0, 0.3333, 0.2623], ["Al", 0.8555, 0.9801, 0.7722], ["Al", 0.4062, 0.6333, 0.8505], ["O", 0.8736, 0.1032, 0.7442], ["Ca", 0.8229, 0.714, 0.7216], ["O", 0.6538, 0.6007, 0.7552], ["O", 0.1187, 0.0569, 0.7016], ["Al", 0.0433, 0.5609, 0.7191], ["Al", 0.628, 0.3157, 0.7215], ["O", 0.4227, 0.261, 0.8654], ["O", 0.4286, 0.3951, 0.9149], ["O", 0.3711, 0.828, 0.7556], ["O", 0.2894, 0.8664, 0.8025], ["O", 0.002, 0.6746, 0.7013], ["Ca", 0.3064, 0.0998, 0.7252], ["Al", 0.0021, 0.1525, 0.9504], ["O", 0.0079, 0.5139, 0.9589], ["Al", 0.9968, 0.6634, 0.6639], ["Al", 0.1596, 0.569, 0.9352], ["O", 0.6592, 0.2423, 0.8676], ["O", 0.0521, 0.8978, 0.9092], ["O", 0.3321, 0.4261, 0.7024], ["Al", 0.6183, 0.1095, 0.8398], ["Al", 0.8812, 0.2359, 0.7205], ["O", 0.8103, 0.9178, 0.6968], ["O", 0.1908, 0.887, 0.9586], ["O", 0.9914, 0.1833, 0.694], ["O", 0.1452, 0.1889, 0.8695], ["O", 0.4573, 0.4136, 0.7963], ["O", 0.8558, 0.1657, 0.9606], ["O", 0.7444, 0.139, 0.6895], ["O", 0.3644, 0.5119, 0.7539], ["O", 0.9319, 0.5442, 0.8591], ["O", 0.5201, 0.4747, 0.651], ["O", 0.9842, 0.0413, 0.6482], ["Al", 0.0239, 0.0264, 0.8889], ["O", 0.4428, 0.6379, 0.8117], ["Al", 0.6765, 0.4848, 0.6653], ["O", 0.4621, 0.0023, 0.652], ["O", 0.6953, 0.8875, 0.7893], ["O", 0.3716, 0.1768, 0.9619], ["Al", 0.368, 0.4794, 0.6659], ["O", 0.4391, 0.115, 0.7651], ["Al", 0.8498, 0.5077, 0.9454], ["O", 0.9867, 0.5076, 0.649], ["Al", 0.2925, 0.2721, 0.8441], ["O", 0.6632, 0.9591, 0.9044], ["O", 0.059, 0.61, 0.7588], ["Ca", 0.7109, 0.1715, 0.9259], ["Al", 0.7214, 0.2631, 0.7803], ["O", 0.307, 0.6213, 0.9587], ["O", 0.2486, 0.1043, 0.8224], ["O", 0.2984, 0.909, 0.7004], ["O", 0.6819, 0.8965, 0.6516], ["O", 0.2058, 0.453, 0.9168], ["Al", 0.3813, 0.5137, 0.9344], ["O", 0.0362, 0.3728, 0.8705], ["O", 0.1545, 0.2935, 0.9629], ["Al", 0.1568, 0.1493, 0.7957], ["Al", 0.3761, 0.0387, 0.9414], ["Al", 0.7166, 0.9286, 0.8702], ["O", 0.2551, 0.1944, 0.765], ["O", 0.7027, 0.3475, 0.6503], ["Al", 0.1189, 0.3104, 0.8927], ["O", 0.1461, 0.8116, 0.6486], ["O", 0.4384, 0.029, 0.8504], ["Al", 0.1701, 0.8383, 0.8938], ["Al", 0.0341, 0.4462, 0.7743], ["O", 0.2708, 0.1076, 0.6525], ["Al", 0.2707, 0.9588, 0.8331], ["Al", 0.4668, 0.1448, 0.8823], ["Al", 0.502, 0.4348, 0.8802], ["O", 0.6788, 0.3925, 0.9614], ["O", 0.4831, 0.6652, 0.9133], ["Al", 0.5602, 0.0473, 0.6863], ["O", 0.2082, 0.3172, 0.814], ["Al", 0.1326, 0.1546, 0.67], ["O", 0.6824, 0.516, 0.8766], ["Al", 0.8535, 0.3359, 0.6653], ["Al", 0.0238, 0.8604, 0.9471], ["Al", 0.4409, 0.274, 0.7731], ["Al", 0.9608, 0.0326, 0.7192], ["Al", 0.2362, 0.4662, 0.7269], ["O", 0.9796, 0.0698, 0.7998], ["O", 0.8692, 0.2077, 0.6448], ["O", 0.5203, 0.2073, 0.9193], ["O", 0.3769, 0.6299, 0.6512], ["Al", 0.3337, 0.4802, 0.7927], ["O", 0.5825, 0.6479, 0.7017], ["O", 0.2597, 0.6459, 0.8564], ["O", 0.8706, 0.9172, 0.8708], ["O", 0.5195, 0.1653, 0.7018], ["Al", 0.5847, 0.8232, 0.9292], ["O", 0.4982, 0.9976, 0.9572], ["Al", 0.4471, 0.98, 0.7806], ["O", 0.5896, 0.7755, 0.8522], ["O", 0.6079, 0.1003, 0.8006], ["Al", 0.3529, 0.8011, 0.7165], ["O", 0.1314, 0.665, 0.9059], ["O", 0.4938, 0.345, 0.7368], ["O", 0.7186, 0.6596, 0.8149], ["O", 0.8309, 0.6428, 0.6512], ["O", 0.4746, 0.4732, 0.9627], ["O", 0.2168, 0.325, 0.6504], ["O", 0.5217, 0.8768, 0.7009], ["O", 0.7452, 0.2737, 0.7421], ["Al", 0.6311, 0.8113, 0.6874], ["Ca", 0.9609, 0.2243, 0.8301], ["Al", 0.228, 0.711, 0.779], ["O", 0.9278, 0.3989, 0.7004], ["Al", 0.4997, 0.3356, 0.9433], ["O", 0.0624, 0.3809, 0.7414], ["O", 0.746, 0.0685, 0.8481], ["O", 0.6491, 0.3689, 0.7872], ["O", 0.8906, 0.6837, 0.9573], ["O", 0.1354, 0.8534, 0.8571], ["Al", 0.8468, 0.0608, 0.6685], ["Al", 0.6422, 0.5255, 0.7891], ["Al", 0.5062, 0.5168, 0.7305], ["O", 0.7052, 0.4723, 0.7015], ["Ca", 0.8661, 0.7129, 0.8525], ["O", 0.827, 0.4177, 0.9133], ["O", 0.2287, 0.6185, 0.7142], ["O", 0.3838, 0.4638, 0.8592], ["O", 0.0081, 0.1484, 0.9126], ["O", 0.1978, 0.5443, 0.7914], ["Al", 0.6264, 0.7538, 0.8136], ["O", 0.9328, 0.9114, 0.7483], ["O", 0.9953, 0.9921, 0.9621], ["Al", 0.7759, 0.424, 0.8775], ["Al", 0.2888, 0.9625, 0.665], ["Al", 0.0914, 0.5548, 0.87], ["O", 0.6683, 0.8342, 0.9604], ["O", 0.3303, 0.9826, 0.9041], ["O", 0.8922, 0.3299, 0.7948]]}, "structure_after_r2scan": {"lattice_angstrom": [[9.567, 5.524, 0.0], [-9.567, 5.524, 0.0], [0.0, 0.0, 45.943]], "sites_fractional": [["Ga", 0.0005, 0.4995, 0.6092], ["Ga", 0.1616, 0.8277, 0.6081], ["Ga", 0.9945, 0.0017, 0.6103], ["Ga", 0.1692, 0.3305, 0.6109], ["Ga", 0.3374, 0.66, 0.6136], ["Ga", 0.3228, 0.159, 0.6129], ["Ga", 0.5005, 0.4957, 0.6102], ["Ga", 0.664, 0.8406, 0.6129], ["Ga", 0.4947, 0.9975, 0.6121], ["Ga", 0.6676, 0.3295, 0.61], ["Ga", 0.8293, 0.6644, 0.61], ["Ga", 0.8368, 0.1696, 0.6066], ["N", 0.1711, 0.6642, 0.5972], ["N", 0.3291, 0.9974, 0.597], ["N", 0.1641, 0.1635, 0.5961], ["N", 0.3353, 0.4958, 0.5964], ["N", 0.4954, 0.8321, 0.598], ["N", 0.4962, 0.3249, 0.598], ["N", 0.6642, 0.6698, 0.5983], ["N", 0.8285, 0.9981, 0.5953], ["N", 0.6621, 0.1619, 0.5966], ["N", 0.8316, 0.4991, 0.5955], ["N", 0.9949, 0.8324, 0.597], ["N", 0.0076, 0.3379, 0.5955], ["Ga", 0.1684, 0.6659, 0.5545], ["Ga", 0.3336, 0.0007, 0.5545], ["Ga", 0.1669, 0.1667, 0.5542], ["Ga", 0.3332, 0.4996, 0.5544], ["Ga", 0.4992, 0.8331, 0.5553], ["Ga", 0.4988, 0.3315, 0.5549], ["Ga", 0.6662, 0.6679, 0.5549], ["Ga", 0.8324, 0.9987, 0.5537], ["Ga", 0.665, 0.1655, 0.5541], ["Ga", 0.8332, 0.4999, 0.5537], ["Ga", 0.999, 0.8337, 0.5542], ["Ga", 0.0024, 0.3347, 0.5536], ["N", 0.0, 0.5, 0.5402], ["N", 0.1667, 0.8333, 0.5402], ["N", 0.0, 0.0, 0.5402], ["N", 0.1667, 0.3333, 0.5402], ["N", 0.3333, 0.6667, 0.5402], ["N", 0.3333, 0.1667, 0.5402], ["N", 0.5, 0.5, 0.5402], ["N", 0.6667, 0.8333, 0.5402], ["N", 0.5, 0.0, 0.5402], ["N", 0.6667, 0.3333, 0.5402], ["N", 0.8333, 0.6667, 0.5402], ["N", 0.8333, 0.1667, 0.5402], ["Ga", 0.0, 0.5, 0.4976], ["Ga", 0.1667, 0.8333, 0.4976], ["Ga", 0.0, 0.0, 0.4976], ["Ga", 0.1667, 0.3333, 0.4976], ["Ga", 0.3333, 0.6667, 0.4976], ["Ga", 0.3333, 0.1667, 0.4976], ["Ga", 0.5, 0.5, 0.4976], ["Ga", 0.6667, 0.8333, 0.4976], ["Ga", 0.5, 0.0, 0.4976], ["Ga", 0.6667, 0.3333, 0.4976], ["Ga", 0.8333, 0.6667, 0.4976], ["Ga", 0.8333, 0.1667, 0.4976], ["N", 0.1667, 0.6667, 0.4837], ["N", 0.3333, 1.0, 0.4837], ["N", 0.1667, 0.1667, 0.4837], ["N", 0.3333, 0.5, 0.4837], ["N", 0.5, 0.8333, 0.4837], ["N", 0.5, 0.3333, 0.4837], ["N", 0.6667, 0.6667, 0.4837], ["N", 0.8333, 1.0, 0.4837], ["N", 0.6667, 0.1667, 0.4837], ["N", 0.8333, 0.5, 0.4837], ["N", 0.0, 0.8333, 0.4837], ["N", 1.0, 0.3333, 0.4837], ["Ga", 0.1667, 0.6667, 0.4411], ["Ga", 0.3333, 1.0, 0.4411], ["Ga", 0.1667, 0.1667, 0.4411], ["Ga", 0.3333, 0.5, 0.4411], ["Ga", 0.5, 0.8333, 0.4411], ["Ga", 0.5, 0.3333, 0.4411], ["Ga", 0.6667, 0.6667, 0.4411], ["Ga", 0.8333, 1.0, 0.4411], ["Ga", 0.6667, 0.1667, 0.4411], ["Ga", 0.8333, 0.5, 0.4411], ["Ga", 0.0, 0.8333, 0.4411], ["Ga", 1.0, 0.3333, 0.4411], ["N", 0.0, 0.5, 0.4272], ["N", 0.1667, 0.8333, 0.4272], ["N", 0.0, 0.0, 0.4272], ["N", 0.1667, 0.3333, 0.4272], ["N", 0.3333, 0.6667, 0.4272], ["N", 0.3333, 0.1667, 0.4272], ["N", 0.5, 0.5, 0.4272], ["N", 0.6667, 0.8333, 0.4272], ["N", 0.5, 0.0, 0.4272], ["N", 0.6667, 0.3333, 0.4272], ["N", 0.8333, 0.6667, 0.4272], ["N", 0.8333, 0.1667, 0.4272], ["Ga", 0.0, 0.5, 0.3846], ["Ga", 0.1667, 0.8333, 0.3846], ["Ga", 0.0, 0.0, 0.3846], ["Ga", 0.1667, 0.3333, 0.3846], ["Ga", 0.3333, 0.6667, 0.3846], ["Ga", 0.3333, 0.1667, 0.3846], ["Ga", 0.5, 0.5, 0.3846], ["Ga", 0.6667, 0.8333, 0.3846], ["Ga", 0.5, 0.0, 0.3846], ["Ga", 0.6667, 0.3333, 0.3846], ["Ga", 0.8333, 0.6667, 0.3846], ["Ga", 0.8333, 0.1667, 0.3846], ["N", 0.1667, 0.6667, 0.3706], ["N", 0.3333, 1.0, 0.3706], ["N", 0.1667, 0.1667, 0.3706], ["N", 0.3333, 0.5, 0.3706], ["N", 0.5, 0.8333, 0.3706], ["N", 0.5, 0.3333, 0.3706], ["N", 0.6667, 0.6667, 0.3706], ["N", 0.8333, 1.0, 0.3706], ["N", 0.6667, 0.1667, 0.3706], ["N", 0.8333, 0.5, 0.3706], ["N", 0.0, 0.8333, 0.3706], ["N", 1.0, 0.3333, 0.3706], ["H", 0.3333, 1.0, 0.3484], ["H", 0.1667, 0.1667, 0.3484], ["H", 0.3333, 0.5, 0.3484], ["H", 0.5, 0.8333, 0.3484], ["H", 0.6667, 0.6667, 0.3484], ["H", 0.6667, 0.1667, 0.3484], ["H", 0.8333, 0.5, 0.3484], ["H", 0.0, 0.8333, 0.3484], ["H", 1.0, 0.3333, 0.3484], ["Ga", 0.0057, 0.5025, 0.0003], ["Ga", 0.1747, 0.842, 0.9993], ["Ga", 0.0003, 0.0018, 0.0032], ["Ga", 0.1696, 0.3333, 0.0008], ["Ga", 0.3328, 0.6641, 0.9983], ["Ga", 0.3353, 0.1692, 0.0016], ["Ga", 0.4992, 0.5018, 0.0014], ["Ga", 0.6679, 0.8355, 0.9991], ["Ga", 0.5017, 1.0, 0.9977], ["Ga", 0.666, 0.3398, 0.001], ["Ga", 0.8375, 0.6697, 0.9994], ["Ga", 0.8353, 0.1698, 0.0004], ["N", 0.1701, 0.6725, 0.0127], ["N", 0.3386, 0.0029, 0.0142], ["N", 0.169, 0.1658, 0.0155], ["N", 0.3329, 0.5019, 0.0148], ["N", 0.4985, 0.8326, 0.0128], ["N", 0.501, 0.3361, 0.0154], ["N", 0.6714, 0.6687, 0.0131], ["N", 0.8328, 0.0016, 0.0148], ["N", 0.667, 0.1702, 0.0125], ["N", 0.8383, 0.5039, 0.0135], ["N", 0.0033, 0.8342, 0.0137], ["N", 0.0024, 0.3369, 0.0145], ["Ga", 0.1679, 0.6678, 0.0558], ["Ga", 0.3345, 0.0002, 0.0564], ["Ga", 0.1675, 0.1671, 0.0573], ["Ga", 0.333, 0.5005, 0.0567], ["Ga", 0.4993, 0.8331, 0.0555], ["Ga", 0.5, 0.3337, 0.0571], ["Ga", 0.6676, 0.6673, 0.056], ["Ga", 0.8325, 1.0, 0.0568], ["Ga", 0.6662, 0.1666, 0.0558], ["Ga", 0.8343, 0.5007, 0.0563], ["Ga", 0.0007, 0.8329, 0.0565], ["Ga", 0.0004, 0.3338, 0.0566], ["N", 0.0, 0.5, 0.0705], ["N", 0.1667, 0.8333, 0.0705], ["N", 0.0, 0.0, 0.0705], ["N", 0.1667, 0.3333, 0.0705], ["N", 0.3333, 0.6667, 0.0705], ["N", 0.3333, 0.1667, 0.0705], ["N", 0.5, 0.5, 0.0705], ["N", 0.6667, 0.8333, 0.0705], ["N", 0.5, 0.0, 0.0705], ["N", 0.6667, 0.3333, 0.0705], ["N", 0.8333, 0.6667, 0.0705], ["N", 0.8333, 0.1667, 0.0705], ["Ga", 0.0, 0.5, 0.1131], ["Ga", 0.1667, 0.8333, 0.1131], ["Ga", 0.0, 0.0, 0.1131], ["Ga", 0.1667, 0.3333, 0.1131], ["Ga", 0.3333, 0.6667, 0.1131], ["Ga", 0.3333, 0.1667, 0.1131], ["Ga", 0.5, 0.5, 0.1131], ["Ga", 0.6667, 0.8333, 0.1131], ["Ga", 0.5, 0.0, 0.1131], ["Ga", 0.6667, 0.3333, 0.1131], ["Ga", 0.8333, 0.6667, 0.1131], ["Ga", 0.8333, 0.1667, 0.1131], ["N", 0.1667, 0.6667, 0.127], ["N", 0.3333, 1.0, 0.127], ["N", 0.1667, 0.1667, 0.127], ["N", 0.3333, 0.5, 0.127], ["N", 0.5, 0.8333, 0.127], ["N", 0.5, 0.3333, 0.127], ["N", 0.6667, 0.6667, 0.127], ["N", 0.8333, 1.0, 0.127], ["N", 0.6667, 0.1667, 0.127], ["N", 0.8333, 0.5, 0.127], ["N", 0.0, 0.8333, 0.127], ["N", 1.0, 0.3333, 0.127], ["Ga", 0.1667, 0.6667, 0.1696], ["Ga", 0.3333, 1.0, 0.1696], ["Ga", 0.1667, 0.1667, 0.1696], ["Ga", 0.3333, 0.5, 0.1696], ["Ga", 0.5, 0.8333, 0.1696], ["Ga", 0.5, 0.3333, 0.1696], ["Ga", 0.6667, 0.6667, 0.1696], ["Ga", 0.8333, 1.0, 0.1696], ["Ga", 0.6667, 0.1667, 0.1696], ["Ga", 0.8333, 0.5, 0.1696], ["Ga", 0.0, 0.8333, 0.1696], ["Ga", 1.0, 0.3333, 0.1696], ["N", 0.0, 0.5, 0.1835], ["N", 0.1667, 0.8333, 0.1835], ["N", 0.0, 0.0, 0.1835], ["N", 0.1667, 0.3333, 0.1835], ["N", 0.3333, 0.6667, 0.1835], ["N", 0.3333, 0.1667, 0.1835], ["N", 0.5, 0.5, 0.1835], ["N", 0.6667, 0.8333, 0.1835], ["N", 0.5, 0.0, 0.1835], ["N", 0.6667, 0.3333, 0.1835], ["N", 0.8333, 0.6667, 0.1835], ["N", 0.8333, 0.1667, 0.1835], ["Ga", 0.0, 0.5, 0.2261], ["Ga", 0.1667, 0.8333, 0.2261], ["Ga", 0.0, 0.0, 0.2261], ["Ga", 0.1667, 0.3333, 0.2261], ["Ga", 0.3333, 0.6667, 0.2261], ["Ga", 0.3333, 0.1667, 0.2261], ["Ga", 0.5, 0.5, 0.2261], ["Ga", 0.6667, 0.8333, 0.2261], ["Ga", 0.5, 0.0, 0.2261], ["Ga", 0.6667, 0.3333, 0.2261], ["Ga", 0.8333, 0.6667, 0.2261], ["Ga", 0.8333, 0.1667, 0.2261], ["N", 0.1667, 0.6667, 0.2401], ["N", 0.3333, 1.0, 0.2401], ["N", 0.1667, 0.1667, 0.2401], ["N", 0.3333, 0.5, 0.2401], ["N", 0.5, 0.8333, 0.2401], ["N", 0.5, 0.3333, 0.2401], ["N", 0.6667, 0.6667, 0.2401], ["N", 0.8333, 1.0, 0.2401], ["N", 0.6667, 0.1667, 0.2401], ["N", 0.8333, 0.5, 0.2401], ["N", 0.0, 0.8333, 0.2401], ["N", 1.0, 0.3333, 0.2401], ["H", 0.3333, 1.0, 0.2623], ["H", 0.1667, 0.1667, 0.2623], ["H", 0.3333, 0.5, 0.2623], ["H", 0.5, 0.8333, 0.2623], ["H", 0.6667, 0.6667, 0.2623], ["H", 0.6667, 0.1667, 0.2623], ["H", 0.8333, 0.5, 0.2623], ["H", 0.0, 0.8333, 0.2623], ["H", 1.0, 0.3333, 0.2623], ["Al", 0.8453, 0.9796, 0.7722], ["Al", 0.3957, 0.6333, 0.8504], ["O", 0.8651, 0.1031, 0.7442], ["Ca", 0.8134, 0.7125, 0.7226], ["O", 0.644, 0.5973, 0.7557], ["O", 0.1117, 0.0576, 0.7017], ["Al", 0.0347, 0.5611, 0.7195], ["Al", 0.6179, 0.3153, 0.7218], ["O", 0.4118, 0.2608, 0.8655], ["O", 0.416, 0.3899, 0.915], ["O", 0.3617, 0.8271, 0.7559], ["O", 0.2794, 0.8656, 0.8026], ["O", 0.9936, 0.6744, 0.7016], ["Ca", 0.2968, 0.0973, 0.7256], ["Al", 0.996, 0.1526, 0.9503], ["O", 0.0016, 0.513, 0.9588], ["Al", 0.9912, 0.6628, 0.6643], ["Al", 0.153, 0.5697, 0.9352], ["O", 0.6491, 0.2441, 0.867], ["O", 0.0442, 0.8989, 0.9091], ["O", 0.3231, 0.4261, 0.7026], ["Al", 0.6081, 0.1101, 0.8398], ["Al", 0.8729, 0.2368, 0.721], ["O", 0.8035, 0.9187, 0.697], ["O", 0.1857, 0.888, 0.9587], ["O", 0.9844, 0.1836, 0.6941], ["O", 0.1349, 0.1891, 0.8694], ["O", 0.4445, 0.4105, 0.7965], ["O", 0.8502, 0.1659, 0.9607], ["O", 0.738, 0.1406, 0.6897], ["O", 0.3541, 0.5099, 0.7541], ["O", 0.9217, 0.5447, 0.8594], ["O", 0.5154, 0.4767, 0.6512], ["O", 0.9789, 0.0433, 0.6482], ["Al", 0.0148, 0.0268, 0.8887], ["O", 0.432, 0.6371, 0.8117], ["Al", 0.6703, 0.4845, 0.6656], ["O", 0.4559, 0.0016, 0.6521], ["O", 0.684, 0.885, 0.7887], ["O", 0.366, 0.1768, 0.962], ["Al", 0.3626, 0.4807, 0.6663], ["O", 0.4306, 0.1141, 0.7651], ["Al", 0.8438, 0.5071, 0.9452], ["O", 0.9808, 0.507, 0.6493], ["Al", 0.2826, 0.2721, 0.844], ["O", 0.6547, 0.9561, 0.9047], ["O", 0.0489, 0.6099, 0.7591], ["Ca", 0.7017, 0.1676, 0.9264], ["Al", 0.7104, 0.2617, 0.7806], ["O", 0.3004, 0.6203, 0.9586], ["O", 0.2378, 0.1034, 0.8226], ["O", 0.2905, 0.908, 0.7005], ["O", 0.6766, 0.8965, 0.6517], ["O", 0.1969, 0.4528, 0.9166], ["Al", 0.3717, 0.5103, 0.9346], ["O", 0.0258, 0.3725, 0.8705], ["O", 0.1488, 0.2937, 0.9627], ["Al", 0.1455, 0.1472, 0.7958], ["Al", 0.3702, 0.0395, 0.9413], ["Al", 0.7065, 0.9281, 0.8702], ["O", 0.243, 0.1898, 0.765], ["O", 0.6969, 0.3476, 0.6505], ["Al", 0.1085, 0.31, 0.8926], ["O", 0.1403, 0.8106, 0.6487], ["O", 0.4283, 0.0292, 0.8504], ["Al", 0.1618, 0.8385, 0.8937], ["Al", 0.0235, 0.4456, 0.7747], ["O", 0.2641, 0.1059, 0.6522], ["Al", 0.2601, 0.9584, 0.8331], ["Al", 0.4576, 0.1454, 0.8822], ["Al", 0.4906, 0.4344, 0.8804], ["O", 0.6728, 0.3921, 0.9613], ["O", 0.478, 0.6603, 0.9135], ["Al", 0.5537, 0.0487, 0.6865], ["O", 0.1968, 0.3155, 0.814], ["Al", 0.1266, 0.1558, 0.6703], ["O", 0.6714, 0.5148, 0.8774], ["Al", 0.8461, 0.3348, 0.6659], ["Al", 0.0187, 0.8611, 0.947], ["Al", 0.4289, 0.2712, 0.7733], ["Al", 0.9539, 0.0335, 0.7195], ["Al", 0.227, 0.4659, 0.727], ["O", 0.9681, 0.0681, 0.8], ["O", 0.8624, 0.2078, 0.645], ["O", 0.5133, 0.2075, 0.9191], ["O", 0.3697, 0.6294, 0.6512], ["Al", 0.3222, 0.4789, 0.7929], ["O", 0.5733, 0.6486, 0.7023], ["O", 0.2496, 0.6463, 0.8566], ["O", 0.8611, 0.9174, 0.8707], ["O", 0.5113, 0.166, 0.7016], ["Al", 0.5813, 0.8182, 0.929], ["O", 0.4934, 0.0007, 0.9574], ["Al", 0.4371, 0.9789, 0.7808], ["O", 0.5791, 0.7758, 0.852], ["O", 0.5979, 0.0982, 0.8007], ["Al", 0.3457, 0.8012, 0.7168], ["O", 0.1224, 0.6652, 0.9061], ["O", 0.4828, 0.3432, 0.737], ["O", 0.7058, 0.6571, 0.8154], ["O", 0.8253, 0.6411, 0.6512], ["O", 0.4682, 0.4721, 0.9627], ["O", 0.213, 0.3253, 0.6504], ["O", 0.5147, 0.8782, 0.7011], ["O", 0.7355, 0.274, 0.7423], ["Al", 0.6241, 0.8122, 0.6878], ["Ca", 0.9504, 0.2227, 0.8302], ["Al", 0.2185, 0.7104, 0.7794], ["O", 0.9198, 0.3994, 0.7007], ["Al", 0.4925, 0.3348, 0.9431], ["O", 0.0532, 0.381, 0.7417], ["O", 0.7349, 0.0685, 0.8485], ["O", 0.6373, 0.3661, 0.7877], ["O", 0.886, 0.6838, 0.9572], ["O", 0.1257, 0.8531, 0.8573], ["Al", 0.8408, 0.0614, 0.6688], ["Al", 0.6296, 0.5219, 0.7898], ["Al", 0.4968, 0.5159, 0.731], ["O", 0.6956, 0.4724, 0.7019], ["Ca", 0.8546, 0.7115, 0.8527], ["O", 0.8191, 0.416, 0.9133], ["O", 0.2204, 0.6186, 0.7144], ["O", 0.3737, 0.4639, 0.8591], ["O", 0.9979, 0.148, 0.9125], ["O", 0.1876, 0.5434, 0.7916], ["Al", 0.6155, 0.753, 0.8134], ["O", 0.9244, 0.9112, 0.7485], ["O", 0.9907, 0.9928, 0.9621], ["Al", 0.766, 0.4238, 0.8777], ["Al", 0.2824, 0.9621, 0.6653], ["Al", 0.0811, 0.5543, 0.87], ["O", 0.6641, 0.8324, 0.9604], ["O", 0.322, 0.9827, 0.9042], ["O", 0.8814, 0.3285, 0.795]]}, "definitions": "The barrier for holes is the channel's valence edge less the insulator's, and that for electrons is the insulator's conduction edge less the channel's. By our own rule, the glass's valence edge passes over one filled level for every 20 anions, which in oxides usually puts it 0.2 to 0.7 eV under the highest, and with nitrogen can put it further. Its conduction edge passes over up to as many empty levels that are spread over fewer than ten atoms.", "run_times": ["r²SCAN and HSE06 on the channel's crystal (4 atoms): 11 s on 16 vCPUs (Intel Xeon).", "melt, quench and vibrations of the glass with PET-MAD, 6 runs (125 atoms): 3,064 to 3,245 s each on 4 vCPUs (AMD EPYC).", "r²SCAN relaxation of the glass in the DFT code, 6 runs (125 atoms): 121 to 544 s each on 16 vCPUs (AMD EPYC).", "levels of the glass in the DFT code, once with HSE06 and twice with dielectric-dependent PBE0, 6 runs (125 atoms): 179 to 250 s each on 16 vCPUs (AMD EPYC).", "melt and quench of the insulator on the channel with PET-MAD, 10 runs (302 atoms): 828 to 2,886 s each on 16 vCPUs (AMD EPYC, Intel Xeon).", "r²SCAN relaxation of the stack in the DFT code, 10 runs (392 atoms): 295 to 437 s each on 16 vCPUs (AMD EPYC, Intel Xeon)."]}